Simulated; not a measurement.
{"formula": "C12H12AgK5N2O22S4", "space_group": "P-1", "property": "Bader charges", "method": {"name": "r²SCAN+rVV10, with Bader's analysis of the density", "program": "our DFT code", "known_error": "In our tests on over 100 crystals, our DFT code's and VASP's mean charges of an element differed by 0.01 e in the median, and by about 0.3 e at most, in perchlorates, where our DFT code's match a calculation with all the electrons."}, "notes": ["Sites are numbered by element in the order of the structure's list, and are given only where an element's atoms differ by 0.05 e or more.", "A Bader charge is not an oxidation state: in a salt it's usually smaller, and in an alloy it also counts how the atoms share the space.", "Our own script averages the atoms' charges, and gives any maximum of the density on a bond between two like atoms of a non-metal or metalloid to those atoms.", "The remaining notes are on the crystal's structure and ground state.", "r²SCAN+rVV10 puts Cu's and Ag's filled d levels too high, so such a compound's gap is typically 0.8 to 1.5 eV too narrow, and can close."], "caution": "The crystal's structure or ground state is in some doubt; see the notes after the results.", "structure": {"cell": {"a": 6.926, "b": 8.982, "c": 11.032, "alpha": 87.51, "beta": 84.58, "gamma": 77.68}, "sites": [["K", "1a", 0, 0, 0], ["K", "2i", 0.2406, -0.0082, 0.5296], ["K", "2i", 0.4131, 0.1178, 0.1944], ["Ag", "1c", 0, 0.5, 0], ["C", "2i", 0.2253, 0.5409, 0.598], ["C", "2i", 0.2182, 0.595, 0.7129], ["C", "2i", 0.3231, 0.3906, 0.5721], ["C", "2i", 0.312, 0.501, 0.805], ["C", "2i", 0.4054, 0.282, 0.6657], ["C", "2i", 0.3957, 0.3513, 0.7833], ["O", "2i", 0.0404, 0.1662, 0.3484], ["O", "2i", 0.0427, 0.2494, 0.1346], ["O", "2i", 0.0843, 0.808, 0.3645], ["O", "2i", 0.116, 0.593, 0.1596], ["O", "2i", 0.2158, 0.874, 0.7748], ["O", "2i", 0.2653, 0.4427, 0.3713], ["O", "2i", 0.3065, 0.8355, 0.1282], ["O", "2i", 0.3601, 0.1193, 0.9252], ["O", "2i", 0.4295, 0.2184, 0.4192], ["O", "2i", 0.4786, 0.1429, 0.651], ["O", "2i", 0.4625, 0.3327, 1.0111], ["N", "2i", 0.3388, 0.3485, 0.4488], ["H", "2i", 0.2057, 0.5106, 0.1981], ["H", "2i", 0.1706, 0.8392, 0.2981], ["H", "2i", 0.1577, 0.6136, 0.526], ["H", "2i", 0.0598, 0.7144, 0.335], ["H", "2i", 0.192, 0.6721, 0.1377], ["H", "2i", 0.3209, 0.5467, 0.8935], ["S", "2i", 0.0789, 0.7766, 0.7529], ["S", "2i", 0.4816, 0.2337, 0.9078]], "relaxed_in": "r²SCAN+rVV10", "starting_structure": "a measured one from the Crystallography Open Database"}, "values": {"mean_charges_e": {"K": 0.89, "Ag": 0.74, "C": 0.15, "O": -1.21, "N": 0.26, "H": 0.46, "S": 3.39}, "charges_of_unlike_sites_e": {"C1": 0.01, "C2": -0.17, "C3": 0.28, "C4": -0.02, "C5": 0.99, "C6": -0.21, "O1": -1.42, "O2": -1.41, "O3": -1.21, "O4": -1.2, "O5": -1.42, "O6": -0.55, "O7": -1.42, "O8": -1.41, "O9": -0.57, "O10": -1.24, "O11": -1.41, "H1": 0.62, "H2": 0.61, "H3": 0.14, "H4": 0.6, "H5": 0.63, "H6": 0.13}, "mean_basin_volumes_Å3": {"K": 18.6, "Ag": 19.8, "C": 9.6, "O": 16.5, "N": 7.4, "H": 3.1, "S": 5.0}}, "ground_state": {"method": "r²SCAN+rVV10", "program": "our DFT code", "energy_above_hull_meV_per_atom": 274, "magnetic_order": "none"}, "notes_on_the_results": {"notes": ["The remaining notes are on the crystal's structure and ground state.", "Its volume ends 8% smaller than in the measured structure from which it began."]}, "run_times": {"this_property": ["Our DFT code, r²SCAN+rVV10 single point with Bader charges (58 atoms, 72 k-points): 64 s on 16 vCPUs (AMD EPYC)."]}}